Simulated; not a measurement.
{"material": "amorphous Si₀.₇Al₀.₃O₁.₅₉N₀.₁₈ on GaN", "family": "amorphous insulators on GaN and silicon carbide", "design": {"channel": "GaN", "host": "Si", "guest": "Al", "share": 0.3, "nitrogen": 0.1}, "what": "one periodic stack of amorphous Si₀.₇Al₀.₃O₁.₅₉N₀.₁₈ and GaN(0001), with two interfaces", "formula": "Al14Ga120H18N130O79Si32", "method": "Quenched from the melt with the learned potential PET-MAD, and partly relaxed in r²SCAN with the channel's inner planes held. The barriers use this stack's line-up, HSE06 edges for the channel, and dielectric-dependent PBE0 edges for the vibrating glass. The channel is two mirrored halves, whose backs are capped with hydrogen and face each other across a gap.", "check_against_measurements": {"summary": "Barriers for holes were compared with 18 photoemission values from three groups, mostly of simple oxides on GaN. A change of insulator within one group's values was 0.63 eV off, against 1.03 eV for predicting no change, but among the metal oxides alone it was hardly better than predicting no change. Barriers for electrons failed the same check (1.6 eV off, no better than no change), and oxynitrides, the interface's own dipole and the other properties are unchecked.", "properties": {"barrier for holes": {"bar": "missed, with an error in a change of 0.63 eV, where 0.5 was allowed and predicting no change gives 1.03", "least_change_taken_as_resolved": "0.65 eV"}}, "failed": {"barrier for electrons": "an error in a change of 1.63 eV, against a bar of 0.50 and 1.60 for predicting no change"}}, "known_limit": "Against 12 measured cases on GaN and SiC, ten of this method's conduction edges were within about 0.8 eV, as often high as low. MgO's was about 3 eV too low, and that of an oxide of Al and Ti 1.5 eV too high. So a change in the barrier for electrons between insulators was no better than predicting none.", "caveats": ["By our own rule, a cell is partly crystallised if its cations' strongest Bragg peak is over half a perfect crystal's. Glassy ones have 0.15 to 0.4 of it, and some lie between.", "The hybrid's gaps of these glasses can miss those of real films by about 2 eV either way. Silica's is 9.9 eV against a measured 8.9 (Afanas'ev and Stesmans, 2000), and MgO's barriers on GaN are 2.3 eV for holes and 0.1 for electrons, against a measured 1.2 and 2.8 (Supardan and colleagues, 2019)."], "against_photoemission": "This very pair wasn't compared. In the check's SiO₂ on GaN, the barrier for holes is within 0.1 eV of the median of 2 series of measurements (whose values span 1.2 eV). Nitrogen moves the valence edge, and this design may miss by another amount.", "quench_ps": 13.8, "partly_crystallised": false, "strongest_bragg_peak_of_the_cations": 0.221, "barriers_ev": {"electrons": 3.69, "holes": 1.235}, "r2scan_gap_at_one_k_point_ev": 1.053, "largest_force_left_ev_angstrom": 0.083, "structure_from_learned_potential": {"lattice_angstrom": [[9.567, 5.524, 0.0], [-9.567, 5.524, 0.0], [0.0, 0.0, 47.229]], "sites_fractional": [["Ga", 0.0035, 0.4988, 0.5937], ["Ga", 0.1673, 0.8313, 0.5981], ["Ga", 0.0075, 0.0033, 0.5935], ["Ga", 0.1666, 0.3333, 0.5924], ["Ga", 0.3331, 0.6664, 0.5911], ["Ga", 0.3414, 0.172, 0.5939], ["Ga", 0.5035, 0.5086, 0.5931], ["Ga", 0.676, 0.839, 0.5909], ["Ga", 0.5042, 0.9959, 0.5941], ["Ga", 0.6659, 0.3335, 0.5954], ["Ga", 0.8375, 0.6729, 0.5957], ["Ga", 0.8408, 0.1702, 0.5944], ["N", 0.1672, 0.6698, 0.5804], ["N", 0.3361, 0.0004, 0.583], ["N", 0.1751, 0.1696, 0.5804], ["N", 0.3326, 0.4988, 0.5796], ["N", 0.5043, 0.831, 0.5789], ["N", 0.503, 0.3395, 0.5807], ["N", 0.6727, 0.6699, 0.5797], ["N", 0.8421, 0.0066, 0.5789], ["N", 0.6691, 0.1673, 0.5817], ["N", 0.8339, 0.5019, 0.5828], ["N", 0.007, 0.8339, 0.5809], ["N", 0.0028, 0.3338, 0.5786], ["Ga", 0.166, 0.6675, 0.5392], ["Ga", 0.3327, 0.9991, 0.5402], ["Ga", 0.1675, 0.1667, 0.539], ["Ga", 0.333, 0.4994, 0.5385], ["Ga", 0.5008, 0.8332, 0.5382], ["Ga", 0.5004, 0.3341, 0.5392], ["Ga", 0.6681, 0.667, 0.5387], ["Ga", 0.8351, 0.0018, 0.5384], ["Ga", 0.6674, 0.1669, 0.5398], ["Ga", 0.8332, 0.5006, 0.5402], ["Ga", 0.0013, 0.8329, 0.5397], ["Ga", 1.0, 0.3331, 0.5384], ["N", 0.0, 0.5, 0.5255], ["N", 0.1667, 0.8333, 0.5255], ["N", 0.0, 0.0, 0.5255], ["N", 0.1667, 0.3333, 0.5255], ["N", 0.3333, 0.6667, 0.5255], ["N", 0.3333, 0.1667, 0.5255], ["N", 0.5, 0.5, 0.5255], ["N", 0.6667, 0.8333, 0.5255], ["N", 0.5, 0.0, 0.5255], ["N", 0.6667, 0.3333, 0.5255], ["N", 0.8333, 0.6667, 0.5255], ["N", 0.8333, 0.1667, 0.5255], ["Ga", 0.0, 0.5, 0.4841], ["Ga", 0.1667, 0.8333, 0.4841], ["Ga", 0.0, 0.0, 0.4841], ["Ga", 0.1667, 0.3333, 0.4841], ["Ga", 0.3333, 0.6667, 0.4841], ["Ga", 0.3333, 0.1667, 0.4841], ["Ga", 0.5, 0.5, 0.4841], ["Ga", 0.6667, 0.8333, 0.4841], ["Ga", 0.5, 0.0, 0.4841], ["Ga", 0.6667, 0.3333, 0.4841], ["Ga", 0.8333, 0.6667, 0.4841], ["Ga", 0.8333, 0.1667, 0.4841], ["N", 0.1667, 0.6667, 0.4705], ["N", 0.3333, 1.0, 0.4705], ["N", 0.1667, 0.1667, 0.4705], ["N", 0.3333, 0.5, 0.4705], ["N", 0.5, 0.8333, 0.4705], ["N", 0.5, 0.3333, 0.4705], ["N", 0.6667, 0.6667, 0.4705], ["N", 0.8333, 1.0, 0.4705], ["N", 0.6667, 0.1667, 0.4705], ["N", 0.8333, 0.5, 0.4705], ["N", 0.0, 0.8333, 0.4705], ["N", 1.0, 0.3333, 0.4705], ["Ga", 0.1667, 0.6667, 0.4291], ["Ga", 0.3333, 1.0, 0.4291], ["Ga", 0.1667, 0.1667, 0.4291], ["Ga", 0.3333, 0.5, 0.4291], ["Ga", 0.5, 0.8333, 0.4291], ["Ga", 0.5, 0.3333, 0.4291], ["Ga", 0.6667, 0.6667, 0.4291], ["Ga", 0.8333, 1.0, 0.4291], ["Ga", 0.6667, 0.1667, 0.4291], ["Ga", 0.8333, 0.5, 0.4291], ["Ga", 0.0, 0.8333, 0.4291], ["Ga", 1.0, 0.3333, 0.4291], ["N", 0.0, 0.5, 0.4155], ["N", 0.1667, 0.8333, 0.4155], ["N", 0.0, 0.0, 0.4155], ["N", 0.1667, 0.3333, 0.4155], ["N", 0.3333, 0.6667, 0.4155], ["N", 0.3333, 0.1667, 0.4155], ["N", 0.5, 0.5, 0.4155], ["N", 0.6667, 0.8333, 0.4155], ["N", 0.5, 0.0, 0.4155], ["N", 0.6667, 0.3333, 0.4155], ["N", 0.8333, 0.6667, 0.4155], ["N", 0.8333, 0.1667, 0.4155], ["Ga", 0.0, 0.5, 0.3741], ["Ga", 0.1667, 0.8333, 0.3741], ["Ga", 0.0, 0.0, 0.3741], ["Ga", 0.1667, 0.3333, 0.3741], ["Ga", 0.3333, 0.6667, 0.3741], ["Ga", 0.3333, 0.1667, 0.3741], ["Ga", 0.5, 0.5, 0.3741], ["Ga", 0.6667, 0.8333, 0.3741], ["Ga", 0.5, 0.0, 0.3741], ["Ga", 0.6667, 0.3333, 0.3741], ["Ga", 0.8333, 0.6667, 0.3741], ["Ga", 0.8333, 0.1667, 0.3741], ["N", 0.1667, 0.6667, 0.3606], ["N", 0.3333, 1.0, 0.3606], ["N", 0.1667, 0.1667, 0.3606], ["N", 0.3333, 0.5, 0.3606], ["N", 0.5, 0.8333, 0.3606], ["N", 0.5, 0.3333, 0.3606], ["N", 0.6667, 0.6667, 0.3606], ["N", 0.8333, 1.0, 0.3606], ["N", 0.6667, 0.1667, 0.3606], ["N", 0.8333, 0.5, 0.3606], ["N", 0.0, 0.8333, 0.3606], ["N", 1.0, 0.3333, 0.3606], ["H", 0.3333, 1.0, 0.339], ["H", 0.1667, 0.1667, 0.339], ["H", 0.3333, 0.5, 0.339], ["H", 0.5, 0.8333, 0.339], ["H", 0.6667, 0.6667, 0.339], ["H", 0.6667, 0.1667, 0.339], ["H", 0.8333, 0.5, 0.339], ["H", 0.0, 0.8333, 0.339], ["H", 1.0, 0.3333, 0.339], ["Ga", 0.0159, 0.4976, 0.9984], ["Ga", 0.1584, 0.819, 0.0003], ["Ga", 1.0, 0.9997, 0.0071], ["Ga", 0.165, 0.3393, 0.9986], ["Ga", 0.3354, 0.6676, 0.9994], ["Ga", 0.3332, 0.1794, 0.9972], ["Ga", 0.498, 0.4994, 0.0014], ["Ga", 0.6709, 0.8308, 0.0004], ["Ga", 0.4984, 0.998, 0.0046], ["Ga", 0.6676, 0.3331, 0.003], ["Ga", 0.8276, 0.6585, 0.9976], ["Ga", 0.8262, 0.1595, 0.001], ["N", 0.1708, 0.6627, 0.0156], ["N", 0.3275, 0.0, 0.0096], ["N", 0.1631, 0.1688, 0.0138], ["N", 0.3317, 0.5008, 0.0139], ["N", 0.5056, 0.8342, 0.0135], ["N", 0.499, 0.3339, 0.0149], ["N", 0.6683, 0.6648, 0.0141], ["N", 0.8325, 0.9958, 0.0149], ["N", 0.6622, 0.1636, 0.0152], ["N", 0.8444, 0.502, 0.012], ["N", 0.9951, 0.8285, 0.0121], ["N", 0.9906, 0.323, 0.0145], ["Ga", 0.1669, 0.6647, 0.0557], ["Ga", 0.3317, 0.0008, 0.0544], ["Ga", 0.168, 0.1694, 0.0555], ["Ga", 0.3328, 0.5001, 0.0549], ["Ga", 0.5004, 0.8319, 0.0554], ["Ga", 0.4996, 0.3337, 0.0554], ["Ga", 0.6671, 0.6661, 0.0551], ["Ga", 0.832, 0.9997, 0.0562], ["Ga", 0.6672, 0.1672, 0.0562], ["Ga", 0.8365, 0.5012, 0.0542], ["Ga", 0.9986, 0.8306, 0.0553], ["Ga", 0.9991, 0.3326, 0.0551], ["N", 0.0, 0.5, 0.0685], ["N", 0.1667, 0.8333, 0.0685], ["N", 0.0, 0.0, 0.0685], ["N", 0.1667, 0.3333, 0.0685], ["N", 0.3333, 0.6667, 0.0685], ["N", 0.3333, 0.1667, 0.0685], ["N", 0.5, 0.5, 0.0685], ["N", 0.6667, 0.8333, 0.0685], ["N", 0.5, 0.0, 0.0685], ["N", 0.6667, 0.3333, 0.0685], ["N", 0.8333, 0.6667, 0.0685], ["N", 0.8333, 0.1667, 0.0685], ["Ga", 0.0, 0.5, 0.11], ["Ga", 0.1667, 0.8333, 0.11], ["Ga", 0.0, 0.0, 0.11], ["Ga", 0.1667, 0.3333, 0.11], ["Ga", 0.3333, 0.6667, 0.11], ["Ga", 0.3333, 0.1667, 0.11], ["Ga", 0.5, 0.5, 0.11], ["Ga", 0.6667, 0.8333, 0.11], ["Ga", 0.5, 0.0, 0.11], ["Ga", 0.6667, 0.3333, 0.11], ["Ga", 0.8333, 0.6667, 0.11], ["Ga", 0.8333, 0.1667, 0.11], ["N", 0.1667, 0.6667, 0.1235], ["N", 0.3333, 1.0, 0.1235], ["N", 0.1667, 0.1667, 0.1235], ["N", 0.3333, 0.5, 0.1235], ["N", 0.5, 0.8333, 0.1235], ["N", 0.5, 0.3333, 0.1235], ["N", 0.6667, 0.6667, 0.1235], ["N", 0.8333, 1.0, 0.1235], ["N", 0.6667, 0.1667, 0.1235], ["N", 0.8333, 0.5, 0.1235], ["N", 0.0, 0.8333, 0.1235], ["N", 1.0, 0.3333, 0.1235], ["Ga", 0.1667, 0.6667, 0.165], ["Ga", 0.3333, 1.0, 0.165], ["Ga", 0.1667, 0.1667, 0.165], ["Ga", 0.3333, 0.5, 0.165], ["Ga", 0.5, 0.8333, 0.165], ["Ga", 0.5, 0.3333, 0.165], ["Ga", 0.6667, 0.6667, 0.165], ["Ga", 0.8333, 1.0, 0.165], ["Ga", 0.6667, 0.1667, 0.165], ["Ga", 0.8333, 0.5, 0.165], ["Ga", 0.0, 0.8333, 0.165], ["Ga", 1.0, 0.3333, 0.165], ["N", 0.0, 0.5, 0.1785], ["N", 0.1667, 0.8333, 0.1785], ["N", 0.0, 0.0, 0.1785], ["N", 0.1667, 0.3333, 0.1785], ["N", 0.3333, 0.6667, 0.1785], ["N", 0.3333, 0.1667, 0.1785], ["N", 0.5, 0.5, 0.1785], ["N", 0.6667, 0.8333, 0.1785], ["N", 0.5, 0.0, 0.1785], ["N", 0.6667, 0.3333, 0.1785], ["N", 0.8333, 0.6667, 0.1785], ["N", 0.8333, 0.1667, 0.1785], ["Ga", 0.0, 0.5, 0.22], ["Ga", 0.1667, 0.8333, 0.22], ["Ga", 0.0, 0.0, 0.22], ["Ga", 0.1667, 0.3333, 0.22], ["Ga", 0.3333, 0.6667, 0.22], ["Ga", 0.3333, 0.1667, 0.22], ["Ga", 0.5, 0.5, 0.22], ["Ga", 0.6667, 0.8333, 0.22], ["Ga", 0.5, 0.0, 0.22], ["Ga", 0.6667, 0.3333, 0.22], ["Ga", 0.8333, 0.6667, 0.22], ["Ga", 0.8333, 0.1667, 0.22], ["N", 0.1667, 0.6667, 0.2335], ["N", 0.3333, 1.0, 0.2335], ["N", 0.1667, 0.1667, 0.2335], ["N", 0.3333, 0.5, 0.2335], ["N", 0.5, 0.8333, 0.2335], ["N", 0.5, 0.3333, 0.2335], ["N", 0.6667, 0.6667, 0.2335], ["N", 0.8333, 1.0, 0.2335], ["N", 0.6667, 0.1667, 0.2335], ["N", 0.8333, 0.5, 0.2335], ["N", 0.0, 0.8333, 0.2335], ["N", 1.0, 0.3333, 0.2335], ["H", 0.3333, 1.0, 0.2551], ["H", 0.1667, 0.1667, 0.2551], ["H", 0.3333, 0.5, 0.2551], ["H", 0.5, 0.8333, 0.2551], ["H", 0.6667, 0.6667, 0.2551], ["H", 0.6667, 0.1667, 0.2551], ["H", 0.8333, 0.5, 0.2551], ["H", 0.0, 0.8333, 0.2551], ["H", 1.0, 0.3333, 0.2551], ["O", 0.8864, 0.0253, 0.9255], ["O", 0.0178, 0.4692, 0.6307], ["O", 0.9856, 0.3101, 0.9152], ["O", 0.4314, 0.1455, 0.9169], ["Si", 0.5488, 0.356, 0.7061], ["Al", 0.1481, 0.443, 0.9325], ["Al", 0.965, 0.1428, 0.8979], ["Si", 0.4952, 0.2712, 0.6553], ["O", 0.3348, 0.5367, 0.8257], ["N", 0.5223, 0.2092, 0.6872], ["O", 0.2015, 0.6681, 0.6783], ["Si", 0.8538, 0.6168, 0.718], ["Si", 0.0023, 0.3302, 0.6459], ["N", 0.4107, 0.3538, 0.7249], ["O", 0.2353, 0.0062, 0.8829], ["O", 0.728, 0.8836, 0.6296], ["Si", 0.6509, 0.6058, 0.8047], ["Si", 0.7472, 0.0227, 0.8496], ["O", 0.7667, 0.098, 0.9656], ["O", 0.401, 0.4209, 0.8703], ["O", 0.0942, 0.7163, 0.9666], ["O", 0.8069, 0.7347, 0.7208], ["O", 0.2131, 0.7085, 0.744], ["O", 0.3775, 0.6668, 0.8757], ["O", 0.3479, 0.7387, 0.9636], ["Si", 0.8978, 0.363, 0.7894], ["O", 0.8439, 0.7219, 0.6335], ["O", 0.3055, 0.2555, 0.9654], ["O", 0.9423, 0.6366, 0.8451], ["O", 0.8818, 0.2139, 0.7845], ["Al", 0.4177, 0.5458, 0.8929], ["O", 0.5186, 0.2552, 0.7581], ["O", 0.2426, 0.5175, 0.7187], ["O", 0.2833, 0.2093, 0.7787], ["N", 0.5823, 0.4341, 0.9215], ["O", 0.8985, 0.3945, 0.8235], ["O", 0.4714, 0.7708, 0.7307], ["N", 0.0183, 0.0038, 0.6333], ["O", 0.1412, 0.3036, 0.6324], ["Si", 0.0496, 0.7905, 0.8598], ["O", 0.3919, 0.931, 0.6809], ["O", 0.0581, 0.9927, 0.7995], ["Al", 0.0924, 0.751, 0.6723], ["O", 0.7677, 0.3697, 0.7759], ["N", 0.7036, 0.4542, 0.7236], ["O", 0.2022, 0.1865, 0.6843], ["O", 0.9289, 0.4588, 0.8812], ["Si", 0.6016, 0.9266, 0.7383], ["O", 0.4224, 0.9207, 0.8876], ["N", 0.2772, 0.1867, 0.8366], ["O", 0.269, 0.8899, 0.9313], ["O", 0.554, 0.4678, 0.8244], ["Si", 0.9244, 0.9021, 0.8208], ["O", 0.8315, 0.9832, 0.8218], ["O", 0.0341, 0.7521, 0.8931], ["O", 0.5565, 0.6847, 0.9113], ["Si", 0.1748, 0.513, 0.687], ["O", 0.3212, 0.5026, 0.6724], ["O", 0.1294, 0.9136, 0.6861], ["N", 0.0156, 0.9222, 0.8518], ["O", 0.8091, 0.7374, 0.8134], ["O", 0.1347, 0.5575, 0.8509], ["Si", 0.6651, 0.4064, 0.7594], ["O", 0.5352, 0.2877, 0.8623], ["O", 0.6483, 0.3303, 0.9657], ["O", 0.0363, 0.4899, 0.7748], ["Si", 0.5361, 0.0595, 0.6923], ["Al", 0.7449, 0.0574, 0.7963], ["Al", 0.1616, 0.1614, 0.6466], ["O", 0.8267, 0.8826, 0.6764], ["Al", 0.529, 0.8445, 0.8933], ["O", 0.6682, 0.0651, 0.6763], ["O", 0.3287, 0.6591, 0.6305], ["O", 0.1254, 0.4376, 0.9694], ["Si", 0.1667, 0.0811, 0.8644], ["Si", 0.1495, 0.0384, 0.7056], ["N", 0.3573, 0.763, 0.8171], ["Si", 0.2299, 0.0959, 0.8046], ["Si", 0.972, 0.5083, 0.8474], ["O", 0.5051, 0.556, 0.6305], ["O", 0.7657, 0.6187, 0.9586], ["O", 0.1838, 0.8078, 0.6374], ["Si", 0.7159, 0.4584, 0.9435], ["O", 0.0014, 0.0059, 0.7188], ["O", 0.157, 0.6095, 0.9231], ["O", 0.8665, 0.1912, 0.633], ["Si", 0.3203, 0.65, 0.7404], ["Al", 0.3251, 0.37, 0.6938], ["O", 0.6093, 0.9406, 0.9243], ["N", 0.8674, 0.471, 0.9312], ["Si", 0.7436, 0.9809, 0.9422], ["Al", 0.6322, 0.9361, 0.6525], ["Si", 0.4314, 0.6197, 0.649], ["O", 0.6634, 0.5354, 0.7754], ["O", 0.3372, 0.589, 0.7702], ["Al", 0.0004, 0.6027, 0.9087], ["O", 0.4963, 0.4034, 0.6749], ["Al", 0.3431, 0.8132, 0.6525], ["Al", 0.6312, 0.6598, 0.942], ["O", 0.1201, 0.1638, 0.8856], ["O", 0.119, 0.743, 0.792], ["Si", 0.2532, 0.8383, 0.8126], ["O", 0.7051, 0.8302, 0.9611], ["O", 0.4915, 0.5358, 0.9636], ["N", 0.0397, 0.3614, 0.6801], ["O", 0.5633, 0.0406, 0.7257], ["Si", 0.2265, 0.7452, 0.9461], ["O", 0.498, 0.9409, 0.631], ["O", 0.9494, 0.6398, 0.7462], ["O", 0.1962, 0.8248, 0.8447], ["Si", 0.8421, 0.8882, 0.7106], ["Si", 0.0761, 0.6454, 0.7641], ["Si", 0.4074, 0.652, 0.8002], ["O", 0.3414, 0.1986, 0.6365], ["Al", 0.4105, 0.3801, 0.9405], ["Si", 0.4439, 0.3442, 0.8469], ["O", 0.2986, 0.4378, 0.9216], ["Si", 0.3618, 0.223, 0.7491], ["O", 0.65, 0.8827, 0.8663], ["O", 0.8651, 0.1389, 0.8696], ["O", 0.3048, 0.9982, 0.8022], ["Si", 0.8634, 0.8704, 0.6438], ["Si", 0.2992, 0.6389, 0.8449], ["O", 0.937, 0.6331, 0.6892], ["O", 0.5692, 0.6923, 0.7994], ["Al", 0.564, 0.2804, 0.898], ["O", 0.6986, 0.2354, 0.9015], ["O", 0.262, 0.0802, 0.731], ["O", 0.6171, 0.314, 0.6331], ["O", 0.6746, 0.0768, 0.8277], ["O", 0.5148, 0.7644, 0.6662], ["O", 0.7383, 0.9327, 0.7242], ["Si", 0.3468, 0.9919, 0.9035], ["O", 0.6278, 0.9493, 0.7715], ["Si", 0.8541, 0.3434, 0.9081]]}, "structure_after_r2scan": {"lattice_angstrom": [[9.567, 5.524, 0.0], [-9.567, 5.524, 0.0], [0.0, 0.0, 47.229]], "sites_fractional": [["Ga", 0.0019, 0.5003, 0.5937], ["Ga", 0.1646, 0.8328, 0.5979], ["Ga", 0.0054, 0.0045, 0.5933], ["Ga", 0.1647, 0.3347, 0.5925], ["Ga", 0.3316, 0.6678, 0.5917], ["Ga", 0.3396, 0.1738, 0.5942], ["Ga", 0.501, 0.5102, 0.5935], ["Ga", 0.6735, 0.8406, 0.591], ["Ga", 0.502, 0.9972, 0.5942], ["Ga", 0.6639, 0.3351, 0.5957], ["Ga", 0.8351, 0.6751, 0.596], ["Ga", 0.8394, 0.1716, 0.5945], ["N", 0.1663, 0.6714, 0.5805], ["N", 0.3342, 0.0022, 0.5829], ["N", 0.1735, 0.1712, 0.5803], ["N", 0.3307, 0.5005, 0.5797], ["N", 0.5022, 0.8323, 0.579], ["N", 0.5011, 0.3413, 0.5808], ["N", 0.6702, 0.6712, 0.5799], ["N", 0.8402, 0.0078, 0.5788], ["N", 0.6674, 0.1688, 0.5819], ["N", 0.8321, 0.5038, 0.5829], ["N", 0.0045, 0.835, 0.5808], ["N", 0.0014, 0.3352, 0.5786], ["Ga", 0.166, 0.6677, 0.5394], ["Ga", 0.3325, 0.9994, 0.5403], ["Ga", 0.1675, 0.1671, 0.5391], ["Ga", 0.3328, 0.4997, 0.5387], ["Ga", 0.5005, 0.8332, 0.5384], ["Ga", 0.5002, 0.3344, 0.5394], ["Ga", 0.6678, 0.6671, 0.5389], ["Ga", 0.835, 0.002, 0.5385], ["Ga", 0.6672, 0.1671, 0.54], ["Ga", 0.8329, 0.5009, 0.5404], ["Ga", 0.0009, 0.833, 0.5398], ["Ga", 0.9999, 0.3332, 0.5385], ["N", 0.0, 0.5, 0.5255], ["N", 0.1667, 0.8333, 0.5255], ["N", 0.0, 0.0, 0.5255], ["N", 0.1667, 0.3333, 0.5255], ["N", 0.3333, 0.6667, 0.5255], ["N", 0.3333, 0.1667, 0.5255], ["N", 0.5, 0.5, 0.5255], ["N", 0.6667, 0.8333, 0.5255], ["N", 0.5, 0.0, 0.5255], ["N", 0.6667, 0.3333, 0.5255], ["N", 0.8333, 0.6667, 0.5255], ["N", 0.8333, 0.1667, 0.5255], ["Ga", 0.0, 0.5, 0.4841], ["Ga", 0.1667, 0.8333, 0.4841], ["Ga", 0.0, 0.0, 0.4841], ["Ga", 0.1667, 0.3333, 0.4841], ["Ga", 0.3333, 0.6667, 0.4841], ["Ga", 0.3333, 0.1667, 0.4841], ["Ga", 0.5, 0.5, 0.4841], ["Ga", 0.6667, 0.8333, 0.4841], ["Ga", 0.5, 0.0, 0.4841], ["Ga", 0.6667, 0.3333, 0.4841], ["Ga", 0.8333, 0.6667, 0.4841], ["Ga", 0.8333, 0.1667, 0.4841], ["N", 0.1667, 0.6667, 0.4705], ["N", 0.3333, 1.0, 0.4705], ["N", 0.1667, 0.1667, 0.4705], ["N", 0.3333, 0.5, 0.4705], ["N", 0.5, 0.8333, 0.4705], ["N", 0.5, 0.3333, 0.4705], ["N", 0.6667, 0.6667, 0.4705], ["N", 0.8333, 1.0, 0.4705], ["N", 0.6667, 0.1667, 0.4705], ["N", 0.8333, 0.5, 0.4705], ["N", 0.0, 0.8333, 0.4705], ["N", 1.0, 0.3333, 0.4705], ["Ga", 0.1667, 0.6667, 0.4291], ["Ga", 0.3333, 1.0, 0.4291], ["Ga", 0.1667, 0.1667, 0.4291], ["Ga", 0.3333, 0.5, 0.4291], ["Ga", 0.5, 0.8333, 0.4291], ["Ga", 0.5, 0.3333, 0.4291], ["Ga", 0.6667, 0.6667, 0.4291], ["Ga", 0.8333, 1.0, 0.4291], ["Ga", 0.6667, 0.1667, 0.4291], ["Ga", 0.8333, 0.5, 0.4291], ["Ga", 0.0, 0.8333, 0.4291], ["Ga", 1.0, 0.3333, 0.4291], ["N", 0.0, 0.5, 0.4155], ["N", 0.1667, 0.8333, 0.4155], ["N", 0.0, 0.0, 0.4155], ["N", 0.1667, 0.3333, 0.4155], ["N", 0.3333, 0.6667, 0.4155], ["N", 0.3333, 0.1667, 0.4155], ["N", 0.5, 0.5, 0.4155], ["N", 0.6667, 0.8333, 0.4155], ["N", 0.5, 0.0, 0.4155], ["N", 0.6667, 0.3333, 0.4155], ["N", 0.8333, 0.6667, 0.4155], ["N", 0.8333, 0.1667, 0.4155], ["Ga", 0.0, 0.5, 0.3741], ["Ga", 0.1667, 0.8333, 0.3741], ["Ga", 0.0, 0.0, 0.3741], ["Ga", 0.1667, 0.3333, 0.3741], ["Ga", 0.3333, 0.6667, 0.3741], ["Ga", 0.3333, 0.1667, 0.3741], ["Ga", 0.5, 0.5, 0.3741], ["Ga", 0.6667, 0.8333, 0.3741], ["Ga", 0.5, 0.0, 0.3741], ["Ga", 0.6667, 0.3333, 0.3741], ["Ga", 0.8333, 0.6667, 0.3741], ["Ga", 0.8333, 0.1667, 0.3741], ["N", 0.1667, 0.6667, 0.3606], ["N", 0.3333, 1.0, 0.3606], ["N", 0.1667, 0.1667, 0.3606], ["N", 0.3333, 0.5, 0.3606], ["N", 0.5, 0.8333, 0.3606], ["N", 0.5, 0.3333, 0.3606], ["N", 0.6667, 0.6667, 0.3606], ["N", 0.8333, 1.0, 0.3606], ["N", 0.6667, 0.1667, 0.3606], ["N", 0.8333, 0.5, 0.3606], ["N", 0.0, 0.8333, 0.3606], ["N", 1.0, 0.3333, 0.3606], ["H", 0.3333, 1.0, 0.339], ["H", 0.1667, 0.1667, 0.339], ["H", 0.3333, 0.5, 0.339], ["H", 0.5, 0.8333, 0.339], ["H", 0.6667, 0.6667, 0.339], ["H", 0.6667, 0.1667, 0.339], ["H", 0.8333, 0.5, 0.339], ["H", 0.0, 0.8333, 0.339], ["H", 1.0, 0.3333, 0.339], ["Ga", 0.0129, 0.4926, 0.9988], ["Ga", 0.1606, 0.8231, 0.9998], ["Ga", 0.9977, 0.9986, 0.0072], ["Ga", 0.1691, 0.3372, 0.996], ["Ga", 0.3322, 0.669, 0.9989], ["Ga", 0.3298, 0.1804, 0.9973], ["Ga", 0.4955, 0.5026, 0.0015], ["Ga", 0.6653, 0.8274, 0.9996], ["Ga", 0.5129, 0.0016, 0.9983], ["Ga", 0.6651, 0.3334, 0.0036], ["Ga", 0.8275, 0.6583, 0.9983], ["Ga", 0.8148, 0.1548, 0.0011], ["N", 0.1666, 0.6622, 0.0151], ["N", 0.3342, 0.003, 0.008], ["N", 0.1609, 0.166, 0.0143], ["N", 0.3275, 0.501, 0.0137], ["N", 0.5025, 0.8327, 0.0133], ["N", 0.4964, 0.336, 0.0145], ["N", 0.668, 0.6656, 0.0143], ["N", 0.8291, 0.9947, 0.0138], ["N", 0.6602, 0.1667, 0.0163], ["N", 0.8432, 0.5013, 0.0123], ["N", 0.9947, 0.8286, 0.0126], ["N", 0.9883, 0.3165, 0.0133], ["Ga", 0.1668, 0.6649, 0.0553], ["Ga", 0.3348, 0.0016, 0.053], ["Ga", 0.1679, 0.1693, 0.0555], ["Ga", 0.3316, 0.5002, 0.0546], ["Ga", 0.4997, 0.8328, 0.0545], ["Ga", 0.499, 0.3338, 0.0552], ["Ga", 0.6669, 0.6666, 0.055], ["Ga", 0.8312, 0.9995, 0.0557], ["Ga", 0.6657, 0.1664, 0.0563], ["Ga", 0.8364, 0.501, 0.0542], ["Ga", 0.9989, 0.8305, 0.0552], ["Ga", 0.9988, 0.3312, 0.0543], ["N", 0.0, 0.5, 0.0685], ["N", 0.1667, 0.8333, 0.0685], ["N", 0.0, 0.0, 0.0685], ["N", 0.1667, 0.3333, 0.0685], ["N", 0.3333, 0.6667, 0.0685], ["N", 0.3333, 0.1667, 0.0685], ["N", 0.5, 0.5, 0.0685], ["N", 0.6667, 0.8333, 0.0685], ["N", 0.5, 0.0, 0.0685], ["N", 0.6667, 0.3333, 0.0685], ["N", 0.8333, 0.6667, 0.0685], ["N", 0.8333, 0.1667, 0.0685], ["Ga", 0.0, 0.5, 0.11], ["Ga", 0.1667, 0.8333, 0.11], ["Ga", 0.0, 0.0, 0.11], ["Ga", 0.1667, 0.3333, 0.11], ["Ga", 0.3333, 0.6667, 0.11], ["Ga", 0.3333, 0.1667, 0.11], ["Ga", 0.5, 0.5, 0.11], ["Ga", 0.6667, 0.8333, 0.11], ["Ga", 0.5, 0.0, 0.11], ["Ga", 0.6667, 0.3333, 0.11], ["Ga", 0.8333, 0.6667, 0.11], ["Ga", 0.8333, 0.1667, 0.11], ["N", 0.1667, 0.6667, 0.1235], ["N", 0.3333, 1.0, 0.1235], ["N", 0.1667, 0.1667, 0.1235], ["N", 0.3333, 0.5, 0.1235], ["N", 0.5, 0.8333, 0.1235], ["N", 0.5, 0.3333, 0.1235], ["N", 0.6667, 0.6667, 0.1235], ["N", 0.8333, 1.0, 0.1235], ["N", 0.6667, 0.1667, 0.1235], ["N", 0.8333, 0.5, 0.1235], ["N", 0.0, 0.8333, 0.1235], ["N", 1.0, 0.3333, 0.1235], ["Ga", 0.1667, 0.6667, 0.165], ["Ga", 0.3333, 1.0, 0.165], ["Ga", 0.1667, 0.1667, 0.165], ["Ga", 0.3333, 0.5, 0.165], ["Ga", 0.5, 0.8333, 0.165], ["Ga", 0.5, 0.3333, 0.165], ["Ga", 0.6667, 0.6667, 0.165], ["Ga", 0.8333, 1.0, 0.165], ["Ga", 0.6667, 0.1667, 0.165], ["Ga", 0.8333, 0.5, 0.165], ["Ga", 0.0, 0.8333, 0.165], ["Ga", 1.0, 0.3333, 0.165], ["N", 0.0, 0.5, 0.1785], ["N", 0.1667, 0.8333, 0.1785], ["N", 0.0, 0.0, 0.1785], ["N", 0.1667, 0.3333, 0.1785], ["N", 0.3333, 0.6667, 0.1785], ["N", 0.3333, 0.1667, 0.1785], ["N", 0.5, 0.5, 0.1785], ["N", 0.6667, 0.8333, 0.1785], ["N", 0.5, 0.0, 0.1785], ["N", 0.6667, 0.3333, 0.1785], ["N", 0.8333, 0.6667, 0.1785], ["N", 0.8333, 0.1667, 0.1785], ["Ga", 0.0, 0.5, 0.22], ["Ga", 0.1667, 0.8333, 0.22], ["Ga", 0.0, 0.0, 0.22], ["Ga", 0.1667, 0.3333, 0.22], ["Ga", 0.3333, 0.6667, 0.22], ["Ga", 0.3333, 0.1667, 0.22], ["Ga", 0.5, 0.5, 0.22], ["Ga", 0.6667, 0.8333, 0.22], ["Ga", 0.5, 0.0, 0.22], ["Ga", 0.6667, 0.3333, 0.22], ["Ga", 0.8333, 0.6667, 0.22], ["Ga", 0.8333, 0.1667, 0.22], ["N", 0.1667, 0.6667, 0.2335], ["N", 0.3333, 1.0, 0.2335], ["N", 0.1667, 0.1667, 0.2335], ["N", 0.3333, 0.5, 0.2335], ["N", 0.5, 0.8333, 0.2335], ["N", 0.5, 0.3333, 0.2335], ["N", 0.6667, 0.6667, 0.2335], ["N", 0.8333, 1.0, 0.2335], ["N", 0.6667, 0.1667, 0.2335], ["N", 0.8333, 0.5, 0.2335], ["N", 0.0, 0.8333, 0.2335], ["N", 1.0, 0.3333, 0.2335], ["H", 0.3333, 1.0, 0.2551], ["H", 0.1667, 0.1667, 0.2551], ["H", 0.3333, 0.5, 0.2551], ["H", 0.5, 0.8333, 0.2551], ["H", 0.6667, 0.6667, 0.2551], ["H", 0.6667, 0.1667, 0.2551], ["H", 0.8333, 0.5, 0.2551], ["H", 0.0, 0.8333, 0.2551], ["H", 1.0, 0.3333, 0.2551], ["O", 0.8451, 0.0471, 0.9281], ["O", 0.0168, 0.4731, 0.6306], ["O", 0.9731, 0.3215, 0.9148], ["O", 0.4101, 0.1555, 0.9182], ["Si", 0.5399, 0.36, 0.7067], ["Al", 0.1374, 0.4514, 0.9317], ["Al", 0.9377, 0.1507, 0.899], ["Si", 0.4911, 0.2766, 0.6555], ["O", 0.3149, 0.5499, 0.8272], ["N", 0.518, 0.2154, 0.6873], ["O", 0.1928, 0.6724, 0.678], ["Si", 0.8421, 0.6242, 0.7182], ["Si", 0.0009, 0.3342, 0.6461], ["N", 0.4002, 0.3576, 0.7248], ["O", 0.208, 0.0168, 0.8846], ["O", 0.7235, 0.8892, 0.6293], ["Si", 0.6316, 0.6151, 0.8055], ["Si", 0.7348, 0.0414, 0.8481], ["O", 0.681, 0.0501, 0.9706], ["O", 0.3795, 0.4326, 0.8707], ["O", 0.0937, 0.7344, 0.9654], ["O", 0.7913, 0.7393, 0.7195], ["O", 0.2048, 0.728, 0.7441], ["O", 0.3709, 0.6898, 0.877], ["O", 0.3406, 0.7468, 0.9636], ["Si", 0.89, 0.379, 0.7888], ["O", 0.8368, 0.7262, 0.6335], ["O", 0.2898, 0.2712, 0.9675], ["O", 0.9242, 0.6452, 0.8447], ["O", 0.8705, 0.2294, 0.7825], ["Al", 0.4143, 0.5648, 0.8932], ["O", 0.5074, 0.265, 0.7596], ["O", 0.2296, 0.5302, 0.72], ["O", 0.2683, 0.2191, 0.7791], ["N", 0.572, 0.4347, 0.9244], ["O", 0.9036, 0.4099, 0.8231], ["O", 0.4611, 0.7788, 0.7309], ["N", 0.0144, 0.0063, 0.633], ["O", 0.1394, 0.3066, 0.6324], ["Si", 0.0268, 0.7994, 0.86], ["O", 0.3879, 0.9361, 0.6805], ["O", 0.0414, 0.0019, 0.8001], ["Al", 0.0841, 0.7549, 0.673], ["O", 0.7575, 0.3905, 0.7784], ["N", 0.693, 0.462, 0.7247], ["O", 0.1944, 0.1876, 0.6843], ["O", 0.9084, 0.4656, 0.8807], ["Si", 0.5931, 0.9335, 0.7383], ["O", 0.4157, 0.9631, 0.8819], ["N", 0.2547, 0.196, 0.8377], ["O", 0.2676, 0.8919, 0.9278], ["O", 0.5358, 0.4771, 0.8255], ["Si", 0.906, 0.9126, 0.821], ["O", 0.8187, 0.9998, 0.8213], ["O", 0.0131, 0.7586, 0.8932], ["O", 0.5669, 0.6782, 0.91], ["Si", 0.1679, 0.5185, 0.6878], ["O", 0.3161, 0.5092, 0.6737], ["O", 0.1232, 0.9179, 0.6867], ["N", 0.9909, 0.9307, 0.8527], ["O", 0.7902, 0.7484, 0.8139], ["O", 0.1237, 0.5798, 0.8547], ["Si", 0.6516, 0.4184, 0.7606], ["O", 0.5142, 0.2979, 0.8642], ["O", 0.6507, 0.325, 0.9662], ["O", 0.0254, 0.5043, 0.7733], ["Si", 0.5312, 0.0655, 0.6921], ["Al", 0.7355, 0.0743, 0.795], ["Al", 0.1571, 0.1629, 0.6468], ["O", 0.8219, 0.8939, 0.6761], ["Al", 0.5049, 0.8744, 0.888], ["O", 0.6626, 0.0708, 0.6759], ["O", 0.3259, 0.6643, 0.6312], ["O", 0.1189, 0.4415, 0.9687], ["Si", 0.1415, 0.0904, 0.8653], ["Si", 0.1416, 0.042, 0.7063], ["N", 0.3419, 0.7784, 0.8186], ["Si", 0.2127, 0.1074, 0.8053], ["Si", 0.9606, 0.5216, 0.8476], ["O", 0.4958, 0.5564, 0.6307], ["O", 0.7577, 0.6158, 0.9603], ["O", 0.1762, 0.8116, 0.6374], ["Si", 0.7078, 0.4563, 0.9449], ["O", 0.9924, 0.0098, 0.7191], ["O", 0.1462, 0.6166, 0.9226], ["O", 0.8654, 0.1959, 0.6329], ["Si", 0.3081, 0.664, 0.741], ["Al", 0.3175, 0.3709, 0.6933], ["O", 0.5621, 0.9181, 0.9229], ["N", 0.8593, 0.4788, 0.9312], ["Si", 0.6932, 0.9628, 0.9423], ["Al", 0.6265, 0.9375, 0.6531], ["Si", 0.4271, 0.6233, 0.65], ["O", 0.6433, 0.5456, 0.7761], ["O", 0.3208, 0.6054, 0.7715], ["Al", 0.989, 0.6122, 0.9086], ["O", 0.4887, 0.4066, 0.675], ["Al", 0.3345, 0.8175, 0.6523], ["Al", 0.6267, 0.6523, 0.9414], ["O", 0.0919, 0.1677, 0.8874], ["O", 0.1062, 0.7548, 0.7924], ["Si", 0.2373, 0.853, 0.8134], ["O", 0.6865, 0.8239, 0.9597], ["O", 0.4842, 0.543, 0.9643], ["N", 0.0378, 0.3647, 0.6802], ["O", 0.5566, 0.0482, 0.7256], ["Si", 0.2218, 0.7537, 0.9452], ["O", 0.4921, 0.9408, 0.631], ["O", 0.9397, 0.6575, 0.7464], ["O", 0.1753, 0.8405, 0.8451], ["Si", 0.8329, 0.8954, 0.7104], ["Si", 0.0663, 0.6617, 0.764], ["Si", 0.3898, 0.6657, 0.8016], ["O", 0.3374, 0.2016, 0.6364], ["Al", 0.3979, 0.3909, 0.941], ["Si", 0.4236, 0.3539, 0.848], ["O", 0.2921, 0.4528, 0.9219], ["Si", 0.3505, 0.2304, 0.7499], ["O", 0.6326, 0.9003, 0.8642], ["O", 0.8462, 0.1527, 0.8698], ["O", 0.2897, 0.012, 0.8027], ["Si", 0.8583, 0.8758, 0.6439], ["Si", 0.2852, 0.6556, 0.8462], ["O", 0.9268, 0.6377, 0.6896], ["O", 0.5499, 0.7018, 0.8009], ["Al", 0.5479, 0.2874, 0.8993], ["O", 0.6825, 0.2416, 0.903], ["O", 0.2528, 0.0854, 0.732], ["O", 0.6121, 0.3184, 0.6331], ["O", 0.6668, 0.0998, 0.8261], ["O", 0.5155, 0.7667, 0.667], ["O", 0.729, 0.9405, 0.7237], ["Si", 0.3292, 0.008, 0.9021], ["O", 0.6196, 0.9566, 0.7715], ["Si", 0.8401, 0.3524, 0.9076]]}, "definitions": "The barrier for holes is the channel's valence edge less the insulator's, and that for electrons is the insulator's conduction edge less the channel's. By our own rule, the glass's valence edge passes over one filled level for every 20 anions, which in oxides usually puts it 0.2 to 0.7 eV under the highest, and with nitrogen can put it further. Its conduction edge passes over up to as many empty levels that are spread over fewer than ten atoms.", "run_times": ["r²SCAN and HSE06 on the channel's crystal (4 atoms): 11 s on 16 vCPUs (Intel Xeon).", "melt, quench and vibrations of the glass with PET-MAD, 6 runs (119 atoms): 1,341 to 2,160 s each on 4 vCPUs (AMD EPYC, Intel Xeon).", "r²SCAN relaxation of the glass in the DFT code, 6 runs (119 atoms): 107 to 405 s each on 16 vCPUs (AMD EPYC, Intel Xeon).", "levels of the glass in the DFT code, once with HSE06 and twice with dielectric-dependent PBE0, 6 runs (119 atoms): 224 to 442 s each on 16 vCPUs (AMD EPYC, Intel Xeon).", "melt and quench of the insulator on the channel with PET-MAD, 10 runs (303 atoms): 1,388 to 3,026 s each on 16 vCPUs (AMD EPYC).", "r²SCAN relaxation of the stack in the DFT code, 10 runs (393 atoms): 323 to 1,605 s each on 16 vCPUs (Intel Xeon)."]}